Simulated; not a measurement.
{"formula": "Ta", "space_group": "Im-3m", "property": "sound speeds, the Debye temperature, and rough estimates of the thermal conductivity", "method": {"name": "Christoffel's equation for sound, starting from the crystal as relaxed in LDA", "program": "dft", "run_in": "LDA", "by_quantity": ["Debye temperature, longitudinal speed of sound, transverse speed of sound: LDA, from the elastic constants"], "in_general": "The elastic constants, from strained cells in the ground state's own method, give the speeds and the Debye temperature. Cahill's model gives the conductivity of a glass, and Slack's formula a rough one for the crystal, with no scattering calculated and the anharmonicity guessed from Poisson's ratio. In our test on 51 measured crystals, with r²SCAN's elastic constants, Slack's was typically off by a factor of 2.6, either way. The ground state's own program gives the stresses. Our own scripts fit the elastic constants to them, and apply the published formulas."}, "structure": {"cell": {"a": 3.253}, "sites": [["Ta", "2a", 0, 0, 0]], "relaxed_in": "LDA", "starting_structure": "a measured one from the Crystallography Open Database"}, "values": {"longitudinal_sound_speed_of_a_polycrystal_in_km/s": 4.22, "shear_sound_speed_of_a_polycrystal_in_km/s": 1.98, "Debye_mean_of_the_sound_speeds_in_km/s": 2.23, "highest_sound_speed_in_any_direction_in_km/s": 4.26, "lowest_sound_speed_in_any_direction_in_km/s": 1.9, "acoustic_impedance_of_a_polycrystal_in_MRayl": 73.7, "Debye_temperature_from_the_elastic_constants_in_K": 257, "least_lattice_thermal_conductivity_at_300_K_by_Cahill's_model_in_W/(m_K)": 0.64, "lattice_thermal_conductivity_at_300_K_by_Slack's_formula_in_W/(m_K)": null}, "notes_on_the_results": {"notes": ["Sound, from the elastic constants by the DFT code's LDA: in a polycrystal 4.22 km/s lengthwise and 1.98 in shear, from a bulk modulus of 219 GPa, a shear modulus of 68.6 GPa and a density of 17.46 g/cm³. Its acoustic impedance is 73.7 MRayl.", "The three waves' speeds in km/s are 4.17, 2.04 and 2.04 along a. Over all directions they range from 1.90 to 4.26.", "Debye temperature: 257 K, from a mean speed of 2.23 km/s, which is over the single crystal's directions and weights the slowest waves most.", "Cahill's model gives 0.64 W/(m K) at 300 K for the conductivity that its lattice would have as a glass, which is roughly the least that it could have.", "In LDA it is a metal, whose electrons carry and scatter heat, so Slack's estimate is left out."]}, "run_times": {"this_calculation": ["LDA relaxation in a fixed cell for the elastic constants, 2 runs (1 atom, 29×29×29 k-mesh, 1 step): 6 to 10 s each on 4 vCPUs (AMD EPYC)."]}}